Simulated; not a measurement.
{"formula": "BaSr2Y6O12", "space_group": "P-6", "property": "large polarons", "method": {"name": "r²SCAN, by Fröhlich's model and Feynman's solution of it, from the band masses, the Born charges and the vibrations at Γ", "program": "dft", "known_error": "In our tests on six simple semiconductors and halides, the electrons' coupling lay within 20% of the value that follows from measurements in five (listed by Devreese, arXiv:cond-mat/0004497) and was half of it in CuCl (whose measured phonon we took from memory), and holes, edges of d or f bands and compounds of Pb, Bi or Po weren't tested."}, "notes": ["Masses are in electron masses, at the polar phonons' energy from each band edge, and α is the Fröhlich coupling. The model leaves out short-range forces, which can trap a carrier whatever its α.", "The remaining notes are on the crystal's structure and ground state.", "The gap in r²SCAN is typically 20 to 30% too narrow, by our tests."], "values": {"electron_frohlich_coupling": 3.59, "electron_polaron_binding_meV": 215, "electron_polaron_mass_m_e": 2.6, "hole_frohlich_coupling": null, "hole_polaron_binding_meV": null, "hole_polaron_mass_m_e": null, "mean_longitudinal_polar_phonon_meV": 58}, "structure": {"cell": {"a": 10.29, "c": 3.437}, "sites": [["Ba", "1a", 0, 0, 0], ["Sr", "1c", "1/3", "2/3", 0], ["Sr", "1f", "2/3", "1/3", 0.5], ["Y", "3j", 0.3481, 0.0016, 0], ["Y", "3k", 0.0022, 0.6552, 0.5], ["O", "3j", 0.1153, 0.806, 0], ["O", "3j", 0.5219, 0.3932, 0], ["O", "3k", 0.1232, 0.5197, 0.5], ["O", "3k", 0.2798, 0.1011, 0.5]], "relaxed_in": "r²SCAN", "starting_structure": "a calculated one from the Materials Project"}, "ground_state": {"method": "r²SCAN", "program": "dft", "energy_above_hull_meV_per_atom": 16, "magnetic_order": "none"}, "notes_on_the_results": {"notes": ["ε∞ is 3.91 and ε₀ is 22.2, and 1/ε∞ − 1/ε₀, as a mean over directions, is 0.210. The longitudinal polar modes that screen most lie between 19 and 76 meV. One mean stands for them only roughly.", "Electrons, at Γ: the conductivity mass is 0.78, and α uses ⟨√m⟩² = 1.1. Summed over the polar modes, α is 3.59, and with a mean phonon of 57 meV the length √(ħ/2mω) is 7.7 Å. The polaron is bound by 215 meV, and its mass is 2.6. With the band's anisotropy, the coupling adds to the polaron's mass, to first order, as α = 5.31 would in a round band. By direction and band, the masses run from about 0.29 to 3.7 or more, so one mass stands for them only roughly. The band is no ellipsoid, and by a rough estimate its warping could change the polaron's mass by a tenth to a fifth.", "Holes, at M: the conductivity mass is 8.7, and α uses ⟨√m⟩² = 11. Summed over the polar modes, α is 11.34, and with a mean phonon of 57 meV the length √(ħ/2mω) is 2.4 Å. The polaron is bound by 946 meV, and its mass is 3700. With the band's anisotropy, the coupling adds to the polaron's mass, to first order, as α = 15.29 would in a round band. By direction and band, the masses run from about 3.1 to 67 or more, so one mass stands for them only roughly. The polaron's binding and mass are unsure, since so strongly coupled a carrier may well trap itself and hop, which a large polaron's model doesn't describe. None of these numbers for the holes counts as a value, since in some directions their band turns back short of the energy at which its mass is fitted, so that the fitted masses jump from one direction to the next, and since in r²SCAN another valley at Γ, or a flat stretch of the band, lies within 0.05 eV of their edge, and the model leaves that out.", "Each band within 0.12 eV of an edge is calculated out to 0.4 Å⁻¹ from it, and interpolated smoothly between the calculated directions. The conductivity mass is from the carriers' mean squared speed in those bands, by Boltzmann's weights. Their kT is set to two fifths of the phonons' energy, so that a parabolic band's current would be carried at that energy.", "For the coupling and the range of masses, a band is taken as a parabola in each direction, which understates α and the polaron's mass where it flattens further out. Where it doesn't reach the phonons' energy, the parabola is fitted where it comes nearest to that, and is rough. In the coupling, a split-off band counts by its Boltzmann factor at 300 K, or is left out if it's over 0.04 eV away and flat in some direction. A polaron's mass is the conductivity mass times the factor that Feynman's whole solution gives for the ellipsoid that best fits its band."]}, "run_times": {"this_property": ["r²SCAN DFPT Γ-point phonons, permittivity and Born charges with their ground state (21 atoms, 63 k-points, further k-points of its own for the field's response): 71 s on 16 vCPUs (AMD EPYC).", "r²SCAN single point with band energies, 2 runs (21 atoms, 63 k-points): 18 s (bands at 49 k-points) and 21 s (bands at 91 k-points) on 16 vCPUs (AMD EPYC).", "r²SCAN single point with band energies, 2 runs (21 atoms, 63 k-points, bands at 3 k-points): 17 to 18 s each on 4 vCPUs (AMD EPYC).", "Together these used 32 vCPU-minutes."]}}